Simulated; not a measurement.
{"film": "amorphous In–Zn oxide (In:Zn = 1:3)", "defect": "one added H", "method": "Plane-wave PAW DFT in VASP 6.6.1, with the potentials In_d, Ga_d_GW, Zn, O and H, at 450 eV, in a periodic amorphous cell of about 72 metal atoms, made self-consistent at the one k-point (¼, ¼, ¼). Each run begins with a rough one in PBEsol, which in a charged cell gives a BRMIX warning, as it starts from neutral atoms. Every run is a single point at a structure that r²SCAN relaxed in our DFT code, in a cell that a learned potential had quenched. A defect's structure is a minimum from a search about one site. It needn't be the lowest there, nor its charge the stable one. The cell has one defect for about 100 O, and a uniform background cancels any charge. Its O are matched to the perfect film's by the least movement, which also names any vacant site, and a distance from the defect is from the nearest of that site and its H. r²SCAN and LAK are meta-GGAs, and HSE06 is a screened hybrid. A quadrupole coupling, as NMR sees it, is C_Q = eQV_zz/h, where V_zz is the largest principal value in size of the electric field gradient at the nucleus, with the atoms at rest and no spin. η is that tensor's asymmetry, from 0 to 1, and near 1 the sign of C_Q means little. Q is 2.85783 for ²H, −25.58 for ¹⁷O, 772 for ¹¹⁵In, 107 for ⁷¹Ga and 122 for ⁶⁷Zn, in mb (Pyykkö, Mol. Phys. 116, 1328, 2018), the last good to 8%. The cores are frozen, so their polarisation is left out. The atoms described are any H, any hydroxyl's O, the nearest metal to any H on metal and, where electrons are trapped, the nearby metal or pair of metals whose spheres gain most s electrons in r²SCAN. Beside an H, those must also match the metals that hold the electrons in our DFT code. If that leaves no O or no metal, the most changed one is added, which is that within 4 Å whose 1s level the defect moves most, up or down. In, Ga and Zn count as bonded to O within 2.65, 2.35 and 2.5 Å, and to H within 2.45, 2.2 and 2.25, and H to O within 1.3.", "film's_making": "The film is modelled by 7 cubic, periodic and stoichiometric cells of 153 atoms, with no surface and no hydrogen of their own. A learned potential cooled each from a melt, at 30 K/ps from 1,900 to 700 K, at no pressure. Most compositions were cooled more slowly, but those like this one then tend to crystallise. 3 more of this film's cells were dropped for beginning to crystallise. r²SCAN relaxed the cells to zero pressure, though a cube keeps a shear stress of about 1 GPa, and aged them: it put a vacancy (neutral, and +2) or a proton at each O, or a hydride beside each metal atom, relaxed, undid that and relaxed again, and kept any form that was over 0.04 eV lower with no O–O or metal–metal bond. A wider search can still find lower ones. A sputtered or ALD film isn't made so, and its structure may differ.", "known_errors": "Against PySCF's r²SCAN with all electrons in 11 small molecules, the gradients at In, Ga and Zn were on average 10 to 12% too small with the usual potentials, and 2 to 4% with semicore ones, which free the next s and p shells. With either they were about 4% too small at O, and 3% too large at H. In four cells of amorphous InGaZnO₄, semicore potentials raised In's by 10%, Ga's by 9% and Zn's by 4%. No value here is corrected for that. In five defects' cells with the usual potentials, a cutoff of 600 eV or four k-points moved an element's in r²SCAN by under 1% on average. No larger cell was tried, and no second code has repeated a film.", "lab_check": "Against seven measured couplings of Zn, Ga and O in crystalline oxides and hydroxides, r²SCAN's median miss was 20%, which misses our bar of 15%, LAK's 20% and HSE06's 18%. r²SCAN's were 20 to 26% too small at three Ga, 43% at the one Zn, and up to 17% too large at three O. With semicore potentials, which we tried afterwards, its median miss was 18%. We found none at In or H, or in a film.", "series": "Quadrupole couplings: added H atoms in amorphous In–Zn oxide (In:Zn = 1:3)", "cell": {"name": "cell 6, site 74", "atoms_with_no_defect": "In18 Zn54 O81", "side_Å": 12.46, "film's_density_g/cm³": 6.03}, "charge": "−1", "hydrogen_is": "H on metal", "atoms_within_4_Å_of_the_defect_or_described_below,_by_their_numbers_in_this_cell,_xyz_in_Å": "H 153: 0.00 0.00 0.00; Zn 51: -0.86 -0.65 1.12; Zn 25: 0.94 2.08 -0.63; Zn 32: 1.17 -0.86 -1.87; O 139: -0.65 -1.48 -2.05; O 149: 2.15 0.72 -1.42; Zn 68: -1.40 0.36 -2.32; O 150: 0.22 2.63 1.06; O 79: -0.51 2.11 -2.07; O 111: 0.03 -0.93 2.88; Zn 37: -1.47 2.13 1.80; O 134: -2.37 0.37 2.07; O 128: -2.20 -2.13 0.93; Zn 45: -3.25 0.82 0.30; O 74: -3.11 -0.22 -1.34; In 9: -2.55 -2.32 -1.20; O 122: -2.59 2.64 0.23; O 112: 2.31 -2.45 -1.61; Zn 57: 3.70 0.51 -0.16; In 3: 2.07 -0.25 3.18; O 72: 0.63 -3.71 1.08; O 133: 3.56 0.34 1.77; Zn 21: -1.58 3.46 -1.24", "about_this_form": ["This form came from a search for H on metal, which usually isn't the lowest at this charge: in r²SCAN a hydroxyl beside a metal–metal bond is often lower.", "The film doesn't go back once this defect is undone, so its changes include a lasting rearrangement."], "nuclei": [{"nucleus": "²H of atom 153", "is": "an H on metal", "neighbours_(and_how_many_O_each_metal_has)": "Zn at 1.56 Å (3 O); nearest O at 2.61 and 2.67 Å", "C_Q_MHz": {"r²SCAN": 0.071, "LAK": 0.074, "HSE06": 0.072}, "η": {"r²SCAN": 0.05, "LAK": 0.05, "HSE06": 0.06}}, {"nucleus": "¹⁷O of atom 149", "is": "the most changed O within 4 Å", "neighbours_(and_how_many_O_each_metal_has)": "Zn at 1.91 Å (4 O), Zn at 1.98 Å (4 O), Zn at 2.01 Å (4 O), Zn at 2.20 Å (4 O)", "from_the_defect_Å": 2.67, "in_the_perfect_film": "Zn at 2.00 Å (4 O), Zn at 2.03 Å (4 O), Zn at 2.04 Å (4 O), In at 2.31 Å (5 O)", "moved_from_there_Å": 1.45, "in_the_perfect_film_in_r²SCAN": {"C_Q_MHz": -2.76, "η": 0.33}, "C_Q_MHz": {"r²SCAN": -2.0, "LAK": -1.95, "HSE06": -2.06}, "η": {"r²SCAN": 0.28, "LAK": 0.28, "HSE06": 0.25}}, {"nucleus": "⁶⁷Zn of atom 51", "is": "the nearest metal to an H on metal", "neighbours": "O at 1.99, 2.01 and 2.06 Å; H at 1.56 Å; nearest metal Zn at 2.88 Å", "from_the_defect_Å": 1.56, "in_the_perfect_film": "O at 1.95, 1.96, 2.02 and 2.03 Å; nearest metal Zn at 2.94 Å", "moved_from_there_Å": 0.29, "in_the_perfect_film_in_r²SCAN": {"C_Q_MHz": -20.5, "η": 0.82}, "C_Q_MHz": {"r²SCAN": -26.4, "LAK": -26.8, "HSE06": -27.8}, "η": {"r²SCAN": 0.72, "LAK": 0.73, "HSE06": 0.68}}], "other_atoms_within_4_Å": {"columns": "the atom (and its neighbours), its distance from the defect in Å, C_Q in MHz in the perfect film in r²SCAN, the same here in r²SCAN, LAK and HSE06, and η here in r²SCAN", "rows": ["Zn 25 (4 O) 2.37 -10.2 -18.4 -18.7 -19.1 0.53", "Zn 32 (4 O) 2.37 15.3 23.5 24.1 24.2 0.95", "O 139 (InZn3) 2.61 -1.89 -1.84 -1.71 -1.96 0.92", "Zn 68 (4 O) 2.74 -18.5 21.5 22.0 21.9 0.69", "O 150 (InZn2) 2.84 4.07 4.40 4.05 4.61 0.80", "O 79 (Zn4) 3.00 -1.49 -1.24 -1.27 -1.25 0.85", "O 111 (InZn3) 3.03 -1.54 1.47 1.35 1.57 0.54", "Zn 37 (4 O) 3.15 22.3 23.5 24.0 24.0 0.28", "O 134 (Zn5, was Zn4) 3.17 -2.43 2.63 2.45 2.69 0.78", "O 128 (InZn3) 3.20 1.93 -1.42 -1.32 -1.52 0.14", "Zn 45 (4 O) 3.37 -12.0 -12.1 -12.3 -12.6 0.50", "O 74 (In2Zn2) 3.40 2.86 2.62 2.44 2.69 0.35", "In 9 (6 O) 3.65 239 186 184 196 0.62", "O 122 (Zn4) 3.71 1.93 -2.20 -2.05 -2.33 0.79", "O 112 (In2Zn2) 3.73 -2.48 -2.41 -2.30 -2.53 0.26", "Zn 57 (4 O) 3.74 11.5 -13.7 -13.8 -14.2 0.49", "In 3 (5 O) 3.80 -184 335 331 351 0.97", "O 72 (InZn3) 3.91 -2.43 -2.69 -2.52 -2.86 0.59", "O 133 (In2Zn) 3.99 2.87 4.81 4.43 5.06 0.14", "Zn 21 (4 O) 4.00 12.1 11.8 12.1 12.3 0.91"]}, "run_times": ["r²SCAN ground state, with core levels and field gradients, in VASP, 2 runs (153 to 154 atoms): 470 to 536 s each on 16 vCPUs (Intel Xeon).", "LAK ground state, with core levels and field gradients, in VASP (154 atoms): 887 s on 16 vCPUs (AMD EPYC).", "HSE06 ground state, with core levels and field gradients, in VASP (154 atoms): 3,341 s on 16 vCPUs (AMD EPYC)."]}